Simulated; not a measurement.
{"formula": "C13H10CdCl2N6", "space_group": "P-1", "property": "orbital make-up of the electronic states", "method": {"name": "r²SCAN+rVV10, with Löwdin's projections of the states", "program": "our DFT code", "known_error": "In our tests on 61 crystals, our DFT code and VASP agreed within 0.05 eV on a centre and 1 point on a share nine times in ten, but another choice of orbitals often changes a share by 10 to 60% of itself, and typically moves a centre by 0.1 eV, or by 0.3 for an early metal's d and 0.7 for a metal's p."}, "notes": ["Our DFT code projects the states on free atoms' orbitals, made orthogonal by Löwdin's method, and our own script averages over energy, so counts and shares are approximate.", "A shell's centre is the mean energy of the middle 80% of its filled states, over all its element's atoms, and its marks are the means around their 10% and 90% points. Its count includes its share of the bonds, so a formally empty shell has one too.", "What a shell has below the lowest energy that is counted, as in the 2s bands of N, O and F, is left out, so its count can be short.", "In our tests against measurement (in arXiv:1505.05245 and arXiv:2007.11150), r²SCAN put the d states of Zn and Cd 1.6 to 3.2 eV too high.", "Energies are from the valence-band top, and states are counted down to −12 eV, or −17 for Cd 4d. A shell may have gaps between its marks, so its centre is a mean and needn't be a level. Weight in a distant band can pull a mark far out, and the centre too.", "The shares of the highest filled and the lowest empty state are means over any states that are degenerate with them. Those within 0.3 eV can differ, since a flatter band nearby can outweigh that state.", "The rest of the states lies in shells that aren't named, such as most elements' outer s, or in no orbital, as between the atoms. Most metals' empty p shells aren't projected on, so their neighbours' counts and shares take in part of that weight.", "The remaining notes are on the crystal's structure and ground state.", "In a crystal of molecules, the gap in r²SCAN+rVV10 was typically 35 to 45% narrower than by G₀W₀ in our tests."], "values": {"filled_shells": {"Cd 4d": {"electrons_per_atom": 10.0, "centre_eV": -6.05, "lower_mark_eV": -6.5, "upper_mark_eV": -4.7}, "C 2p": {"electrons_per_atom": 2.6, "centre_eV": -4.73, "lower_mark_eV": -9.4, "upper_mark_eV": -1.0}, "N 2p": {"electrons_per_atom": 3.7, "centre_eV": -3.8, "lower_mark_eV": -9.2, "upper_mark_eV": -0.3}, "H 1s": {"electrons_per_atom": 0.7, "centre_eV": -5.68, "lower_mark_eV": -9.8, "upper_mark_eV": -2.8}, "Cl 3p": {"electrons_per_atom": 5.7, "centre_eV": -0.56, "lower_mark_eV": -2.0, "upper_mark_eV": -0.1}}, "shares_within_0.3_eV_of_the_valence_band_top_percent": {"Cl 3p": 50, "N 2p": 32, "C 2p": 11, "Cd 4d": 3, "H 1s": 1, "the rest": 4}, "shares_within_0.3_eV_of_the_conduction_band_bottom_percent": {"C 2p": 62, "N 2p": 35, "the rest": 3}, "shares_of_the_highest_filled_state_percent": {"Cl 3p": 47, "N 2p": 30, "C 2p": 11, "Cd 4d": 5, "H 1s": 1, "the rest": 6}, "shares_of_the_lowest_empty_state_percent": {"C 2p": 63, "N 2p": 34, "the rest": 3}}, "structure": {"cell": {"a": 8.69, "b": 9.081, "c": 10.26, "alpha": 83.24, "beta": 63.96, "gamma": 81.99}, "sites": [["Cd", "2i", 0.2131, 0.3897, 0.2879], ["C", "2i", 0.0669, 0.4551, 0.8167], ["C", "2i", 0.0908, 0.8344, 0.6573], ["C", "2i", 0.0936, 0.2197, 0.9064], ["C", "2i", 0.1021, 0.7136, 0.1847], ["C", "2i", 0.1214, 0.6075, 0.7735], ["C", "2i", 0.2149, 0.8894, 0.6843], ["C", "2i", 0.2273, 0.7454, 0.2371], ["C", "2i", 0.2476, 0.6527, 0.8043], ["C", "2i", 0.2647, 0.8893, 0.2358], ["C", "2i", 0.2934, 0.797, 0.7599], ["C", "2i", 0.3785, 0.9116, 0.2914], ["C", "2i", 0.4084, 0.6489, 0.3425], ["C", "2i", 0.453, 0.7893, 0.3449], ["N", "2i", 0.0315, 0.8214, 0.1236], ["N", "2i", 0.0432, 0.6976, 0.7021], ["N", "2i", 0.0637, 0.573, 0.2087], ["N", "2i", 0.1509, 0.3567, 0.8726], ["N", "2i", 0.1695, 0.1198, 0.9702], ["N", "2i", 0.2977, 0.6272, 0.2911], ["H", "2i", 0.0272, 0.9022, 0.5972], ["H", "2i", 0.1263, 0.0178, 1.0093], ["H", "2i", 0.205, 0.982, 0.1927], ["H", "2i", 0.2474, 1.0021, 0.6453], ["H", "2i", 0.2588, 0.1553, 0.9957], ["H", "2i", 0.3061, 0.5764, 0.8631], ["H", "2i", 0.3891, 0.8344, 0.7858], ["H", "2i", 0.4057, 1.0238, 0.2935], ["H", "2i", 0.4619, 0.5499, 0.3846], ["H", "2i", 0.4574, 0.2, 0.6102], ["Cl", "2i", 0.2354, 0.2591, 0.5018], ["Cl", "2i", 0.4255, 0.2597, 0.0727]], "relaxed_in": "r²SCAN+rVV10", "starting_structure": "a measured one from the Crystallography Open Database"}, "ground_state": {"method": "r²SCAN+rVV10", "program": "our DFT code", "energy_above_hull_meV_per_atom": 182, "magnetic_order": "none"}, "run_times": {"this_property": ["Our DFT code, r²SCAN+rVV10 single point with density of states (64 atoms, 36 k-points, 294-point k-mesh for the density of states): 7.7 min on 16 vCPUs (Intel Xeon)."]}}